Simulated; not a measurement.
{"formula": "Mn3F8", "space_group": "Cc", "property": "electric field gradients and quadrupole couplings", "method": {"name": "r²SCAN+U+rVV10 (U = 1.7 eV on Mn)", "program": "dft", "known_error": "In our tests on 74 crystals, none a known magnet or with a U, 83 quadrupole couplings lay typically 10% from the measured ones, but small ones can be far off, and in four salts with nearly degenerate d orbitals Fe's Mössbauer splittings were mostly 1.6 to 3 times too large."}, "notes": ["The gradients are for atoms at rest. Vzz is the tensor's principal value of largest size. A coupling is the size of eQVzz/h, for the isotope's tabulated quadrupole moment Q (Stone, IAEA, INDC(NDS)-0833, 2021). A site's number counts its element's sites in the structure's order.", "The gradients are those of the magnetic state, whose order, uneven filling of the orbitals or slight distortion can give a site a gradient or an asymmetry that the structure's symmetry forbids. Where it makes a site's atoms differ, the largest is given. An NQR line leaves out the hyperfine field of that order, which would split it.", "The remaining notes are on the crystal's structure and ground state.", "In our tests on five chlorides and bromides, the gap in r²SCAN with a U was up to 1.5 eV too narrow. We have tested no fluoride, whose gap may be several eV too narrow.", "r²SCAN+U+rVV10 can choose the wrong magnetic order, or give one to a crystal that really has none."], "caution": "Some of these results are doubtful; see the notes after them.", "structure": {"cell": {"a": 6.592, "b": 10.834, "c": 8.061, "beta": 91.15}, "sites": [["Mn", "4a", -0.0022, 0.0845, -0.0075], ["Mn", "4a", 0, 0.4172, 0.5], ["Mn", "4a", 0.2506, 0.1679, 0.5139], ["F", "4a", 0.0275, 0.0547, 0.6244], ["F", "4a", 0.0441, 0.2405, 0.3965], ["F", "4a", 0.229, 0.1535, 0.0864], ["F", "4a", 0.2593, -0.0247, 0.8769], ["F", "4a", 0.2551, 0.318, 0.6377], ["F", "4a", 0.2643, 0.4836, 0.3987], ["F", "4a", 0.4611, 0.2711, 0.374], ["F", "4a", 0.4563, 0.09, 0.6315]], "relaxed_in": "r²SCAN+U+rVV10 (U = 1.7 eV on Mn)", "starting_structure": "a calculated one from the Materials Project"}, "values": {"sites": {"Mn1": {"Vzz_1e21_V_per_m2": 1.94, "asymmetry": 0.11, "Vzz_axis": "at 70° to its shortest bond (to F)", "isotope": "55Mn", "quadrupole_coupling_size_MHz": 15.5, "highest_NQR_line_MHz": 4.64}, "Mn2": {"Vzz_1e21_V_per_m2": 6.68, "asymmetry": 0.42, "Vzz_axis": "at 79° to its shortest bond (to F)", "isotope": "55Mn", "quadrupole_coupling_size_MHz": 53.3, "highest_NQR_line_MHz": 15.5}, "Mn3": {"Vzz_1e21_V_per_m2": 4.56, "asymmetry": 1.0, "isotope": "55Mn", "quadrupole_coupling_size_MHz": 36.4, "highest_NQR_line_MHz": 9.64}, "F1": {"Vzz_1e21_V_per_m2": 10.0, "asymmetry": 0.77}, "F2": {"Vzz_1e21_V_per_m2": 10.9, "asymmetry": 0.49}, "F3": {"Vzz_1e21_V_per_m2": 11.1, "asymmetry": 0.54}, "F4": {"Vzz_1e21_V_per_m2": 6.72, "asymmetry": 0.66}, "F5": {"Vzz_1e21_V_per_m2": 6.92, "asymmetry": 0.53}, "F6": {"Vzz_1e21_V_per_m2": 10.6, "asymmetry": 0.6}, "F7": {"Vzz_1e21_V_per_m2": 10.1, "asymmetry": 0.8}, "F8": {"Vzz_1e21_V_per_m2": 10.2, "asymmetry": 0.52}}}, "ground_state": {"method": "r²SCAN+U+rVV10", "program": "dft", "energy_above_hull_meV_per_atom": 99, "magnetic_order": "ferromagnetic", "kind_of_order_is_decided_in_this_method": false}, "notes_on_the_results": {"notes": ["By Löwdin's projections, Mn1's d orbitals hold 4.88 electrons, and dxy + dx²−y² − (dxz + dyz)/2 − dz² is −0.29, with z along the axis of Vzz; Mn2's d orbitals hold 5.16 electrons, and dxy + dx²−y² − (dxz + dyz)/2 − dz² is +0.04, with z along the axis of Vzz; Mn3's d orbitals hold 4.88 electrons, and dxy + dx²−y² − (dxz + dyz)/2 − dz² is +0.32, with z along the axis of Vzz. These counts move charge from anions to cations, so they compare only between sites with like neighbours, and to about 0.03 electron. A positive imbalance makes Vzz more positive, but uneven p orbitals, which aren't counted, often outweigh it.", "Where the asymmetry is near 1, Vzz's sign and axis say little.", "The remaining notes are on the crystal's structure and ground state.", "The magnetic order is undecided, since the lowest states are too close to rank with confidence.", "The electrons with a U may settle in several states, and this is the lowest that a search found in this cell."]}, "run_times": {"this_property": ["r²SCAN+U+rVV10 single point with electric field gradients (22 atoms, 144 k-points, spin-polarised): 78 s on 16 vCPUs (AMD EPYC).", "r²SCAN+U+rVV10 single point (22 atoms, 144 k-points, spin-polarised): 84 s on 16 vCPUs (AMD EPYC).", "Together these used 43 vCPU-minutes."]}}